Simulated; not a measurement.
{"formula": "Sr3In2Sn", "space_group": "Cmmm", "property": "relaxed structure and formation energy", "method": {"name": "r²SCAN", "program": "dft", "known_error": "On alloys and other crystals with few anions or none in our tests, it missed measured formation enthalpies by 0.05 eV per atom and volumes by 1.5% on average. Its competing phases and elements may have used any of our builds. Put on one zero, their energies agreed within 0.13 meV per atom in nine of ten, but about one magnetic run in fifty ended in another state."}, "notes": ["A learned potential took the relaxation's first steps, and DFT finished it. No distortion of lower symmetry was looked for, except any that an order of spins or orbitals brings, so the crystal may be unstable against one.", "The values with spin–orbit coupling rest on a further run, with no atom moved. All the others leave it out.", "The hull is built from a list of measured and predicted phases of these elements, in the same method. Most of those were relaxed by a learned potential and then loosely by DFT, which in a few left the potential's cell as it was.", "The states at the Fermi level are averaged over about 0.1 eV.", "A label such as Sr1 counts that element's sites, in the structure's order.", "The formation energy is relative to fcc Sr (ferromagnetic in r²SCAN, unlike the real metal; the moments lower that metal by about 8 meV per Sr atom), tetragonal In and grey Sn.", "Our list of phases has no other structure of this formula, so none was compared.", "r²SCAN puts grey tin, the reference for Sn, about 0.1 eV per atom too far below white tin, the metal (against the real difference in Mehl et al., arXiv:2010.07168). So a metal's formation energy can be about 0.1 eV too high for each Sn atom, as our fit to measured intermetallics also finds, with a wide scatter. That changes its energy above the hull only where elemental Sn is a competing phase."], "values": {"formation_energy_eV_per_atom": -0.591, "energy_above_hull_meV_per_atom": 96, "cohesive_energy_eV_per_atom": 2.83, "band_gap_eV": 0.0, "states_at_fermi_level_per_eV_per_atom": 0.3, "unenhanced_sommerfeld_coefficient_mJ_per_K2_per_mol_of_atoms": 0.71, "density_g_per_cm3": 5.08, "volume_Å3_per_atom": 33.27, "magnetic_order": "none", "formation_energy_with_spin_orbit_eV_per_atom": -0.595, "band_gap_with_spin_orbit_eV": 0.0, "states_at_fermi_level_with_spin_orbit_per_eV_per_atom": 0.31, "dimensions_of_bonding": 3, "is_polar": false, "nearest_neighbours_Å": {"Sr–In": 3.43, "Sr–Sn": 3.44}, "neighbours": {"Sr1": "4 Sn at 3.48 Å, 4 In at 3.76 Å and 6 Sr (2 at 3.91 and 4 at 4.03 Å)", "Sr2": "6 In (2 at 3.43 and 4 at 3.50 Å), 2 Sn at 3.44 Å and 4 Sr (2 at 3.91 and 2 at 4.03 Å)", "In": "8 Sr (2 at 3.43, 4 at 3.50 and 2 at 3.76 Å) and 2 In at 3.77 Å", "Sn": "8 Sr (4 at 3.44 and 4 at 3.48 Å)"}, "shortest_distances_of_other_pairs_Å": {"Sn–Sn": 3.91}, "lowest_mixture_of_other_formulas": [{"formula": "SrIn2", "space_group": "P6_3/mmc", "share_of_atoms": 0.5, "formation_energy_eV_per_atom": -0.621, "structure_is_from": "the Materials Project"}, {"formula": "Sr2Sn", "space_group": "Pnma", "share_of_atoms": 0.5, "formation_energy_eV_per_atom": -0.753, "structure_is_from": "the Materials Project"}], "energy_above_that_mixture_meV_per_atom": 96}, "structure": {"cell": {"a": 5.756, "b": 17.725, "c": 3.913}, "sites": [["Sr", "2a", 0, 0, 0], ["Sr", "4i", 0, 0.3405, 0], ["In", "4j", 0, 0.1814, 0.5], ["Sn", "2c", 0.5, 0, 0.5]], "relaxed_in": "r²SCAN", "before_relaxation": {"source": "a calculated one from the Alexandria database", "space_group": "Cmmm", "cell": {"a": 5.798, "b": 17.657, "c": 3.941}, "sites": [["Sr", "2a", 0, 0, 0], ["Sr", "4i", 0, 0.339, 0], ["In", "4j", 0, 0.1785, 0.5], ["Sn", "2c", 0.5, 0, 0.5]]}}, "notes_on_the_results": {"notes": ["No lower state came from starting with parallel or opposed spins."]}, "run_times": {"relaxation_and_ground_state": ["The learned potential PET-MAD, first guess at the structure, which DFT may not use (6 atoms): 22 s on 4 vCPUs (AMD EPYC).", "r²SCAN single point, 7 runs: from 6 s (6 atoms, 144 k-points, light settings) to 20 s (12 atoms, 72 k-points, spin-polarised, light settings) on 4 vCPUs (AMD EPYC), summing to 93 s.", "r²SCAN single point, 2 runs (12 atoms, 72 k-points, spin-polarised, light settings): 8 to 9 s each on 16 vCPUs (AMD EPYC).", "r²SCAN relaxation, 2 runs (6 atoms): 11 s (432 k-points, 4 steps) and 12 s (224 k-points, 6 steps) on 16 vCPUs (AMD EPYC).", "r²SCAN single point with band energies (6 atoms, 240 k-points, bands at 202 k-points): 5 s on 16 vCPUs (AMD EPYC).", "r²SCAN single point with density of states (6 atoms, 96 k-points, 768-point k-mesh for the density of states): 18 s on 4 vCPUs (AMD EPYC).", "r²SCAN+SOC single point with density of states (6 atoms, 96 k-points, 768-point k-mesh for the density of states): 23 s on 16 vCPUs (AMD EPYC).", "Together these used 27 vCPU-minutes."]}}